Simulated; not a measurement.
{"formula": "CsScBr4", "space_group": "C2/c", "property": "relaxed structure and formation energy", "method": {"name": "r²SCAN+rVV10", "program": "dft"}, "notes": ["The hull is built from a list of measured and predicted phases of these elements, in the same method. Most of those were relaxed by a learned potential and then loosely by DFT, which in a few left the potential's cell as it was.", "In our tests the cohesive energies of 22 transition metals missed by 0.4 eV per atom on average, and a compound carries its elements' errors in proportion.", "A label such as Br1 counts that element's sites, in the structure's order.", "The formation energy is relative to bcc Cs, hcp Sc (ferromagnetic in r²SCAN+rVV10, unlike the real metal; the moments lower that metal by about 40 meV per Sc atom) and solid Br₂.", "Our list of phases has no other structure of this formula, so none was compared.", "The gap of a halide in r²SCAN+rVV10 is typically 25 to 35% too narrow, by our tests."], "caution": "Some of these results are doubtful; see the notes after them.", "values": {"formation_energy_eV_per_atom": -1.98, "energy_above_hull_meV_per_atom": 73, "cohesive_energy_eV_per_atom": 3.8, "band_gap_eV": 3.31, "gap_is_direct": false, "least_direct_gap_eV": 3.38, "density_g_per_cm3": 3.8, "volume_Å3_per_atom": 36.23, "magnetic_order": "none", "dimensions_of_bonding": 3, "is_polar": false, "nearest_neighbours_Å": {"Sc–Br": 2.54, "Cs–Br": 3.48}, "neighbours": {"Cs": "8 Br at 3.48 to 4.09 Å", "Sc": "6 Br (2 at 2.54, 2 at 2.68 and 2 at 2.79 Å) [ScBr₆ octahedron, angles 83 to 98°]", "Br1": "1 Sc at 2.54 Å and 2 Cs at 3.48 and 3.60 Å", "Br2": "2 Sc at 2.68 and 2.79 Å (97° apart) and 2 Cs at 3.74 and 4.09 Å"}, "lowest_mixture_of_other_formulas": [{"formula": "Cs3Sc2Br9", "space_group": "P6_3/mmc", "share_of_atoms": 0.778, "formation_energy_eV_per_atom": -2.08, "structure_is_from": "the Materials Project"}, {"formula": "ScBr3", "space_group": "R-3", "share_of_atoms": 0.222, "formation_energy_eV_per_atom": -1.954, "structure_is_by_analogy": true}], "energy_above_that_mixture_meV_per_atom": 73}, "structure": {"cell": {"a": 10.13, "b": 14.599, "c": 6.708, "beta": 118.76}, "sites": [["Cs", "4e", 0, 0.1282, 0.25], ["Sc", "4e", 0, 0.5807, 0.25], ["Br", "8f", 0.1579, 0.2972, 0.6958], ["Br", "8f", 0.1769, 0.4471, 0.1962]], "relaxed_in": "r²SCAN+rVV10", "before_relaxation": {"source": "a calculated one from the Alexandria database", "space_group": "C2/c", "cell": {"a": 10.838, "b": 16.075, "c": 6.82, "beta": 120.75}, "sites": [["Cs", "4e", 0, 0.1732, 0.25], ["Sc", "4e", 0, 0.5709, 0.25], ["Br", "8f", 0.1647, 0.3185, 0.7307], ["Br", "8f", 0.1647, 0.4473, 0.2052]]}}, "notes_on_the_results": {"notes": ["DFT reaches this structure both by itself and after a learned potential has taken the relaxation's first steps. No distortion of lower symmetry was looked for, except any that an order of spins or orbitals brings, so the crystal may be unstable against one.", "The crystal's relaxation moved far from the starting structure.", "Through its 6 Br, Sc shares edges with 2 Sc. That count leaves out Cs.", "No moments survive from a start with parallel spins.", "The band gap is indirect, from a point near k = (0.44, 0, −0.23) to a point near k = (0.67, 0, −0.5). At their nearest, the two edges' k-points lie 0.26 Å⁻¹ apart. The least direct gap lies at a point near k = (0.67, 0, −0.39). Here k is in the reciprocal axes of the conventional cell."], "on_the_method": {"known_error": "On compounds with a large volume per atom in our tests, it missed measured formation enthalpies by 0.06 eV per atom and volumes by 1.7% on average. Its competing phases and elements may have used any of our builds. Put on one zero, their energies agreed within 0.13 meV per atom in nine of ten, but about one magnetic run in fifty ended in another state."}}, "run_times": {"relaxation_and_ground_state": ["The learned potential PET-MAD, first guess at the structure, which DFT may not use (12 atoms): 10 s on 4 vCPUs (AMD EPYC).", "r²SCAN+rVV10 single point, 2 runs (12 atoms, 24 k-points, spin-polarised): 22 s each on 4 vCPUs (Intel Xeon).", "r²SCAN+rVV10 relaxation, 3 runs (12 atoms): from 7 s (16 k-points, 2 steps) to 14 s (24 k-points, 8 steps) on 16 vCPUs (Intel Xeon), summing to 33 s.", "r²SCAN+rVV10 relaxation (12 atoms, 12 k-points, 7 steps): 20 s on 4 vCPUs (Intel Xeon).", "r²SCAN+rVV10 single point with band energies, 3 runs (12 atoms, 24 k-points): from 8 s (bands at 50 k-points) to 19 s (bands at 74 k-points) on 16 vCPUs (Intel Xeon), summing to 37 s.", "Together these used 24 vCPU-minutes."]}}